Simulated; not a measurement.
{"formula": "K2Tl2PtO6", "space_group": "C2/m", "property": "orbital make-up of the electronic states", "method": {"name": "r²SCAN, with Löwdin's projections of the states", "program": "our DFT code", "known_error": "In our tests on 61 crystals, our DFT code and VASP agreed within 0.05 eV on a centre and 1 point on a share nine times in ten, but another choice of orbitals often changes a share by 10 to 60% of itself, and typically moves a centre by 0.1 eV, or by 0.3 for an early metal's d and 0.7 for a metal's p."}, "notes": ["Our DFT code projects the states on free atoms' orbitals, made orthogonal by Löwdin's method, and our own script averages over energy, so counts and shares are approximate.", "A shell's centre is the mean energy of the middle 80% of its filled states, over all its element's atoms, and its marks are the means around their 10% and 90% points. Its count includes its share of the bonds, so a formally empty shell has one too.", "What a shell has below the lowest energy that is counted, as in the 2s bands of N, O and F, is left out, so its count can be short.", "Energies are from the valence-band top, and states are counted down to −12 eV, or −17 for K 3p and Tl 6s. A shell may have gaps between its marks, so its centre is a mean and needn't be a level. Weight in a distant band can pull a mark far out, and the centre too.", "The shares of the highest filled and the lowest empty state are means over any states that are degenerate with them. Those within 0.3 eV can differ, since a flatter band nearby can outweigh that state.", "The rest of the states lies in shells that aren't named, such as most elements' outer s, or in no orbital, as between the atoms. At the lowest empty state it is so large that the named shells are a poor description. Most metals' empty p shells aren't projected on, so their neighbours' counts and shares take in part of that weight.", "These states are calculated without spin–orbit coupling, which would split Pt 5d and Tl 6p.", "The remaining notes are on the crystal's structure and ground state.", "In our tests on compounds of Rh, Ir, Pd, Pt or Au with oxygen or a halogen, the gap in r²SCAN was typically 30 to 50% narrower than HSE06's, which may itself be too wide."], "structure": {"cell": {"a": 5.843, "b": 9.894, "c": 6.423, "beta": 107.74}, "sites": [["K", "4g", 0, 0.1696, 0], ["Tl", "4h", 0, 0.3353, 0.5], ["Pt", "2c", 0, 0, 0.5], ["O", "4i", 0.232, 0, 0.3236], ["O", "8j", 0.206, 0.1491, 0.6782]], "relaxed_in": "r²SCAN", "starting_structure": "a calculated one from the Alexandria database"}, "values": {"filled_shells": {"K 3p": {"electrons_per_atom": 5.9, "centre_eV": -12.92, "lower_mark_eV": -13.2, "upper_mark_eV": -12.7}, "Tl 6s": {"electrons_per_atom": 0.9, "centre_eV": -5.23, "lower_mark_eV": -6.5, "upper_mark_eV": -1.8}, "Tl 6p": {"electrons_per_atom": 0.7, "centre_eV": -3.35, "lower_mark_eV": -5.8, "upper_mark_eV": -0.9}, "Pt 5d": {"electrons_per_atom": 7.6, "centre_eV": -3.49, "lower_mark_eV": -5.9, "upper_mark_eV": -0.3}, "O 2p": {"electrons_per_atom": 4.9, "centre_eV": -2.73, "lower_mark_eV": -5.7, "upper_mark_eV": -0.8}}, "shares_within_0.3_eV_of_the_valence_band_top_percent": {"O 2p": 54, "Pt 5d": 40, "Tl 6p": 3, "the rest": 3}, "shares_within_0.3_eV_of_the_conduction_band_bottom_percent": {"O 2p": 37, "Tl 6s": 16, "Pt 5d": 8, "Tl 6p": 1, "the rest": 38}, "shares_of_the_highest_filled_state_percent": {"O 2p": 60, "Pt 5d": 36, "Tl 6p": 1, "the rest": 3}, "shares_of_the_lowest_empty_state_percent": {"O 2p": 33, "Tl 6s": 13, "Pt 5d": 10, "the rest": 44}}, "ground_state": {"method": "r²SCAN", "program": "our DFT code", "energy_above_hull_meV_per_atom": 0, "magnetic_order": "none"}, "notes_on_the_results": {"notes": ["The highest energy at which K 3p holds most of the states is −12.63 eV, and the next band begins 1.95 eV above that."]}, "run_times": {"this_property": ["Our DFT code, r²SCAN single point with density of states (11 atoms, 100 k-points, 1,296-point k-mesh for the density of states): 30 s on 16 vCPUs (Intel Xeon)."]}}